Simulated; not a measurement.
{"formula": "LiB3O5", "space_group": "Pna2_1", "property": "the band gap in LAK, TASK, mTASK or HLE17, semilocal stand-ins for a hybrid", "method": {"name": "a meta-GGA made for gaps, starting from the crystal as relaxed in r²SCAN", "program": "VASP 6.6.1", "settings": {"functional": "mTASK"}, "run_in": "mTASK", "in_general": "Each meta-GGA is self-consistent on the ground state's structure and magnetic order, without spin–orbit coupling. In our tests against measured gaps, mean errors for s–p semiconductors and wide-gap insulators were: TASK +0.1 and −0.5 eV, mTASK +0.4 and +0.5, LAK −0.2 and −2.4, HLE17 −0.3 and −1.7, and r²SCAN −0.6 and −2.5. All were low for oxides with empty d shells, and TASK averaged −0.7 in oxides and fluorides. VASP gives the levels, and our own scripts find the band edges. Any check in GPAW calls Libxc through a wrapper of our own for LAK and HLE17, and makes some of its PAW files afresh."}, "values": {"band_gap_in_mTASK_in_eV": 9.56, "excess_of_the_least_direct_gap_over_the_band_gap_in_mTASK_in_eV": 0.21}, "structure": {"cell": {"a": 8.384, "b": 7.346, "c": 5.188}, "sites": [["Li", "4a", 0.0826, 0.0684, 0], ["B", "4a", 0.0093, 0.6647, 0.1367], ["B", "4a", 0.1576, 0.7486, 0.7589], ["B", "4a", 0.1949, 0.4422, 0.9405], ["O", "4a", 0.0589, 0.7986, 0.9628], ["O", "4a", 0.0853, 0.5032, 0.141], ["O", "4a", 0.1164, 0.2941, 0.7932], ["O", "4a", 0.1601, 0.8733, 0.5635], ["O", "4a", 0.2405, 0.5901, 0.7595]], "relaxed_in": "r²SCAN", "starting_structure": "a measured one from the Crystallography Open Database"}, "notes_on_the_results": {"notes": ["Band gap in mTASK, by VASP, on the structure that r²SCAN gave: 9.56 eV, indirect, from Γ to a point near k = (0, 0, 0.45). The least direct gap is 9.78 eV, at a point near k = (0, 0, 0.29). Here k is in the reciprocal axes of the conventional cell.", "Band gap in r²SCAN itself, by our DFT code in the ground state: 7.16 eV, direct, at Γ."]}, "run_times": {"this_calculation": ["VASP, mTASK ground state and band-edge search (36 atoms, 45 k-points): 10 min on 16 vCPUs (AMD EPYC)."]}}